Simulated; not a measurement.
{"formula": "Ca5Zn3", "space_group": "I4/mcm", "property": "dilute substitutional solute", "of": {"solute": "Ni"}, "method": {"name": "r²SCAN supercell, relaxed in a fixed cell and corrected for its strain", "program": "dft", "known_error": "In pure non-magnetic metals, plain r²SCAN missed 22 measured heats of solution by 0.13 eV on average and up to 0.5, 32 changes of volume by 0.6 Å³ and up to 3.8, with transition metals' the worst, and 18 bindings with a vacancy by 0.07 eV and up to 0.2, and all three heats at saturation were 0.3 to 0.7 eV too high; no compound was checked; no magnet was checked in this functional."}, "notes": ["One atom of Ni took the place of one of Zn or Ca in a ferromagnetic supercell of 48 atoms that repeats every 9.5 Å, and the atoms were relaxed in the fixed cell. Each of four unlike sites was calculated.", "An element's sites are numbered in the order in which the structure lists them."], "caution": "The crystal's structure or ground state is in some doubt; see the notes after the results.", "values": {"heat_of_solution_from_its_element_eV": null, "heat_of_solution_at_saturation_eV": null, "change_of_volume_Å3_per_solute_atom": null}, "structure": {"cell": {"a": 7.784, "c": 15.521}, "sites": [["Ca", "4c", 0, 0, 0], ["Ca", "16l", 0.1735, 0.6735, 0.1471], ["Zn", "4a", 0, 0, 0.25], ["Zn", "8h", 0.3868, 0.8868, 0]], "relaxed_in": "r²SCAN", "starting_structure": "a calculated one from the Materials Project"}, "ground_state": {"method": "r²SCAN", "program": "dft", "energy_above_hull_meV_per_atom": 0, "magnetic_order": "ferromagnetic"}, "notes_on_the_results": {"notes": ["With the Ni on Ca1, a check fails. It changes the moments of atoms over 5.5 Å away by up to 0.3 μB, so the supercell has left the crystal's magnetic state. So the numbers below are only as calculated, and none counts as a value.", "Its heat of solution on Zn2 is −0.11 eV, counted from ferromagnetic fcc Ni (space group Fm-3m), so dissolving it gives off heat. That is for the growth of the host that favours the solute most, with a chemical potential, counted from the element at 0 K, of −0.51 eV for Zn, in equilibrium with elemental Ca. The heat would be 0.31 eV on Zn1, 0.85 eV on Ca1 and 1.35 eV on Ca2, in the growth that favours each. At saturation the heat on Zn2 is 0.14 eV, with chemical potentials, counted from the elements at 0 K, of −0.25 eV for Ni and −0.51 eV for Zn, in equilibrium with elemental Ca and solid Ca₃NiZn₂ from Alexandria. That heat depends on how stable solid Ca₃NiZn₂ really is, for which only a predicted structure was used. The higher the heat at saturation, the less dissolves.", "With the Ni on Zn2, relaxing moves the nearest atom, Zn, by 0.09 Å inwards. The Ni ends 0.03 Å off the site, and as nearest neighbours has 1 Zn at 2.37 Å. By the cell's stress and the host's bulk modulus, each atom of Ni would shrink the crystal by 12.1 Å³, or 41% of a mean atom's volume. The Ni has next to no moment. It changes the crystal's net moment by −0.38 μB.", "On Zn1 the Ni would change the volume by −13.9 Å³, has a moment of 0.27 μB against the host's, and has 10 Ca at 3.15 to 4.06 Å. On Ca2 it would change the volume by −13.5 Å³, ends 1.53 Å off the site, has next to no moment, and has 3 Zn at 2.41 Å and 2 Ca at 2.85 Å.", "No site between the atoms was calculated. Each cell was relaxed again after the Ni had been pushed 0.3 Å off its place, so that no symmetry could hold it. That lowered the cell's energy by 0.14 eV for the lone Ni on Ca1, and the results above are for that form. A lower form may still have been missed. Zero-point motion and the entropy of vibrations are left out.", "The remaining notes are on the crystal's structure and ground state.", "DFT often gives a metal weak moments that the real one lacks, so this one's may not be real."]}, "run_times": {"this_property": ["Choice of a supercell: 2 s on 16 vCPUs (AMD EPYC).", "r²SCAN single point, 18 runs (spin-polarised): from 3.0 min (48 atoms, 15 k-points) to 39 min (48 atoms, 120 k-points) on 16 vCPUs (AMD EPYC), summing to 3.5 h.", "r²SCAN relaxation in a fixed cell, 13 runs (48 atoms, 15 k-points, spin-polarised): from 3.0 min (7 steps) to 18 min (15 steps) on 16 vCPUs (AMD EPYC), summing to 78 min.", "Together these used 78 vCPU-hours.", "Its runs, timed or not, include those on the perfect crystal, but not any shared ones behind its elements' energies and its competing phases."]}}